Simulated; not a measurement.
{"formula": "Sr3PdGa10O20", "space_group": "C2/m", "property": "electric field gradients and quadrupole couplings", "method": {"name": "r²SCAN", "program": "dft", "known_error": "In our tests on 74 crystals, 83 quadrupole couplings of various elements lay typically 10% from the measured ones, and within 25% four times in five, though small ones can be far off."}, "notes": ["The gradients are for atoms at rest. Vzz is the tensor's principal value of largest size. A coupling is the size of eQVzz/h, for the isotope's tabulated quadrupole moment Q (Stone, IAEA, INDC(NDS)-0833, 2021). A site's number counts its element's sites in the structure's order.", "The remaining notes are on the crystal's structure and ground state.", "In our tests on compounds of Rh, Ir, Pd, Pt or Au with oxygen or a halogen, the gap in r²SCAN was typically 30 to 50% narrower than HSE06's, which may itself be too wide."], "caution": "Some of these results are doubtful; see the notes after them.", "structure": {"cell": {"a": 15.509, "b": 11.621, "c": 5.153, "beta": 108.75}, "sites": [["Sr", "2a", 0, 0, 0], ["Sr", "4i", 0.2749, 0, 0.291], ["Pd", "2b", 0, 0.5, 0], ["Ga", "4h", 0, 0.3672, 0.5], ["Ga", "8j", 0.1385, 0.2838, 0.168], ["Ga", "8j", 0.1424, 0.1361, 0.6549], ["O", "4i", 0.0943, 0, 0.4948], ["O", "4i", 0.4326, 0, 0.6019], ["O", "8j", 0.0752, 0.382, 0.8876], ["O", "8j", 0.0802, 0.2528, 0.4248], ["O", "8j", 0.1408, 0.1407, 0.011], ["O", "8j", 0.2407, 0.3632, 0.3493]], "relaxed_in": "r²SCAN", "starting_structure": "a guess, made by putting other elements into another crystal's structure, and relaxing or resizing it with learned potentials"}, "values": {"sites": {"Sr1": {"Vzz_1e21_V_per_m2": -11.0, "asymmetry": 0.47, "isotope": "87Sr", "quadrupole_coupling_size_MHz": 81.3, "highest_NQR_line_MHz": 13.3}, "Sr2": {"Vzz_1e21_V_per_m2": -6.2, "asymmetry": 0.03, "isotope": "87Sr", "quadrupole_coupling_size_MHz": 45.7, "highest_NQR_line_MHz": 7.62}, "Pd": {"Vzz_1e21_V_per_m2": null}, "Ga1": {"Vzz_1e21_V_per_m2": 0.84, "asymmetry": 0.49, "Vzz_axis": "at 56° to its shortest bond (to O)", "isotope": "69Ga", "quadrupole_coupling_size_MHz": 3.46, "highest_NQR_line_MHz": 1.8}, "Ga2": {"Vzz_1e21_V_per_m2": -5.06, "asymmetry": 0.78, "Vzz_axis": "at 14° to its shortest bond (to O)", "isotope": "69Ga", "quadrupole_coupling_size_MHz": 20.9, "highest_NQR_line_MHz": 11.5}, "Ga3": {"Vzz_1e21_V_per_m2": 1.42, "asymmetry": 0.61, "Vzz_axis": "at 59° to its shortest bond (to O)", "isotope": "69Ga", "quadrupole_coupling_size_MHz": 5.87, "highest_NQR_line_MHz": 3.11}, "O1": {"Vzz_1e21_V_per_m2": 7.04, "asymmetry": 0.78, "isotope": "17O", "quadrupole_coupling_size_MHz": 4.36, "highest_NQR_line_MHz": 1.19}, "O2": {"Vzz_1e21_V_per_m2": 9.01, "asymmetry": 0.63, "isotope": "17O", "quadrupole_coupling_size_MHz": 5.58, "highest_NQR_line_MHz": 1.57}, "O3": {"Vzz_1e21_V_per_m2": -10.8, "asymmetry": 0.65, "isotope": "17O", "quadrupole_coupling_size_MHz": 6.68, "highest_NQR_line_MHz": 1.88}, "O4": {"Vzz_1e21_V_per_m2": -8.19, "asymmetry": 0.15, "isotope": "17O", "quadrupole_coupling_size_MHz": 5.07, "highest_NQR_line_MHz": 1.51}, "O5": {"Vzz_1e21_V_per_m2": 6.11, "asymmetry": 0.93, "isotope": "17O", "quadrupole_coupling_size_MHz": 3.78, "highest_NQR_line_MHz": 1.01}, "O6": {"Vzz_1e21_V_per_m2": 8.08, "asymmetry": 0.71, "isotope": "17O", "quadrupole_coupling_size_MHz": 5.0, "highest_NQR_line_MHz": 1.39}}}, "ground_state": {"method": "r²SCAN", "program": "dft", "energy_above_hull_meV_per_atom": 0, "magnetic_order": "none"}, "notes_on_the_results": {"notes": ["In 10²¹ V/m², Vzz comes out as −3.77 (asymmetry 0.14) at Pd. That isn't given as a value, since it's what is left of large parts that cancel, on which our codes have disagreed.", "By Löwdin's projections, Ga1's p orbital along the axis of Vzz holds 0.43 electrons, and the two across it 0.43 each on average; Ga2's p orbital along the axis of Vzz holds 0.44 electrons, and the two across it 0.41 each on average; Ga3's p orbital along the axis of Vzz holds 0.42 electrons, and the two across it 0.43 each on average. These counts move charge from anions to cations, so they compare only between sites with like neighbours, and to about 0.03 electron. In our tests an imbalance of under 0.2 electron followed the gradient poorly.", "Where the asymmetry is near 1, Vzz's sign and axis say little."]}, "run_times": {"this_property": ["r²SCAN single point with electric field gradients (34 atoms, 105 k-points): 15 s on 16 vCPUs (AMD EPYC).", "r²SCAN single point (34 atoms, 105 k-points): 28 s on 16 vCPUs (AMD EPYC).", "Together these used 11 vCPU-minutes."]}}